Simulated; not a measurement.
{"formula": "Tl2Pb(SeO4)2", "space_group": "R-3m", "property": "dielectric response", "method": {"name": "r²SCAN perturbation theory for the field, and r²SCAN+rVV10 finite displacements for the vibrations, at 0 K", "program": "dft", "known_error": "In our tests of r²SCAN on salts of Pb or Bi, without spin–orbit coupling, no electronic permittivity under 10 was compared with a measurement."}, "notes": ["The indices and the reflectance, at normal incidence, hold well below the gap and above the vibrations, and the polarisability is by Clausius and Mossotti's relation. A single permittivity is a mean over directions, and the single index and the reflectance follow from the mean electronic permittivity. The principal indices are listed lowest first, and the birefringence is their spread.", "Tensors have x along a and y in the plane of a and b, and a Born tensor is that of the atom at its site's listed position, with a row for each direction of the field. An element's sites are numbered in the structure's order.", "The listed frequencies are harmonic, at Γ and transverse, with each degenerate set given once, and a negative one is imaginary. Stability away from Γ wasn't calculated.", "The remaining notes are on the crystal's structure and ground state.", "The gap in r²SCAN+rVV10 is typically 20 to 30% too narrow, by our tests.", "With spin–orbit coupling a gap in r²SCAN+rVV10 is usually too narrow, so it needn't be nearer the real one than the gap without."], "caution": "Some of these results are doubtful; see the notes after them.", "values": {"static_permittivity": null, "electronic_permittivity": 4.01, "ionic_permittivity": null, "refractive_index": 2.0, "principal_refractive_indices": [2.0, 2.0, 2.005], "birefringence": 0.005, "reflectance_below_the_gap": 0.111, "electronic_polarisability_Å3_per_formula_unit": 24.8, "static_permittivity_tensor": null, "electronic_permittivity_tensor": [[4.0, 0, 0], [0, 4.0, 0], [0, 0, 4.02]], "born_charges_e": [{"site": "Tl", "mean": 2.01, "tensor": [[1.86, 0, 0], [0, 1.86, 0], [0, 0, 2.32]]}, {"site": "Pb", "mean": 3.34, "tensor": [[3.3, 0, 0], [0, 3.3, 0], [0, 0, 3.42]]}, {"site": "Se", "mean": 3.64, "tensor": [[4.1, 0, 0], [0, 4.1, 0], [0, 0, 2.74]]}, {"site": "O1", "mean": -1.66, "tensor": [[-1.34, 0, 0], [0, -1.34, 0], [0, 0, -2.29]]}, {"site": "O2", "mean": -1.89, "tensor": [[-2.37, 0.48, 0.02], [0.48, -1.81, -0.01], [0.17, -0.1, -1.49]]}], "infrared_active_frequencies_cm-1": [-26, 49, 77, 84, 122, 308, 367, 404, 818, 818, 866], "permittivity_that_each_adds": null, "other_optical_frequencies_cm-1": [53, 59, 98, 116, 116, 124, 126, 324, 387, 451, 824, 827, 866], "highest_polar_longitudinal_frequency_cm-1": 901}, "structure": {"cell": {"a": 5.724, "c": 21.971}, "sites": [["Tl", "6c", 0, 0, 0.2002], ["Pb", "3a", 0, 0, 0], ["Se", "6c", 0, 0, 0.3965], ["O", "6c", 0, 0, 0.3218], ["O", "18h", 0.157, 0.843, 0.5779]], "relaxed_in": "r²SCAN+rVV10", "starting_structure": "a calculated one from the Materials Cloud three-dimensional crystals database, as copied in the data set Massive Atomic Diversity"}, "ground_state": {"method": "r²SCAN+rVV10", "program": "dft", "energy_above_hull_meV_per_atom": 0, "magnetic_order": "none"}, "notes_on_the_results": {"notes": ["The static permittivity is too unsure to count as a result. A vibration at Γ is imaginary, at 26i cm⁻¹, so in r²SCAN+rVV10 the crystal would distort, unless zero-point motion or heat holds it. The ions' response holds only at a minimum. Moving the atoms along the vibration at 26i cm⁻¹ would lower the space group to Cm or C2, or further, depending on how its components are combined. From the electrons and the real vibrations alone, the static permittivity would be 18.4 in the plane of a and b and 17.0 along c, with a mean of 17.9. That leaves out a polar vibration that came out imaginary or at zero, so a real crystal's value may be far higher for a field along that vibration's dipole.", "The lowest optical vibration's kinetic energy is 46% O and 45% Pb, and the highest one's 82% O and 18% Se.", "By site, the lowest vibration's kinetic energy is 45% Pb, 33% O1 and 13% O2.", "The structure's symmetry forbids piezoelectricity."]}, "run_times": {"this_property": ["r²SCAN+rVV10 finite-difference Γ-point phonons with their ground state (13 atoms, 50 k-points): 37 s on 16 vCPUs (AMD EPYC).", "r²SCAN DFPT permittivity and Born charges with their ground state (13 atoms, 50 k-points, further k-points of its own for the field's response): 11 s on 16 vCPUs (AMD EPYC).", "Together these used 13 vCPU-minutes."]}}